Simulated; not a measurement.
{"series": "The (10-12)[1-210] symmetric tilt boundary in hcp crystals", "what_changes": "the crystal", "about": "These values are gathered from the members' own records, and the series may have further members that aren't given here. A pair of members is compared in the methods that have both. The methods disagree on it if two put it in opposite orders, each by more than any stated margin, and it's otherwise too close to tell if one is within that margin. Signs are counted likewise. A percentage is null where the mean size is within the margin. Agreement between methods doesn't show that they're right.", "quantities": [{"quantity": "the boundary's energy, in J/m²", "methods_and_checks": [{"for": ["Co"], "about": "DFT at 0 K in the DFT code, on the lowest form that a search with potentials found, but for any that was set aside. The parted faces keep the boundary's repeat, with no larger reconstruction, and may keep part of the boundary. This sort missed its lab check, of clean boundaries in metals. The median of three of our higher-energy boundaries stood for a polycrystal. The energies were measured hot, and ours are at 0 K. Works of separation are unchecked."}, {"for": ["Hf", "Os", "Re", "Ru", "Ti"], "about": "DFT at 0 K in the DFT code, on the lowest form that a search with potentials found, but for any that was set aside. r²SCAN relaxed it, and PBEsol and RPBE are single points, scaled to their own bulk volumes. The parted faces keep the boundary's repeat, with no larger reconstruction, and may keep part of the boundary. This sort missed its lab check, of clean boundaries in metals. The median of three of our higher-energy boundaries stood for a polycrystal. The energies were measured hot, and ours are at 0 K. Works of separation are unchecked."}], "members": [{"member": "Co"}, {"member": "Hf", "r²SCAN": 0.455, "PBEsol": 0.409, "RPBE": 0.402}, {"member": "Os", "r²SCAN": 1.31, "PBEsol": 1.334, "RPBE": 1.193}, {"member": "Re", "r²SCAN": 0.667, "PBEsol": 0.707, "RPBE": 0.64}, {"member": "Ru", "r²SCAN": 0.97, "PBEsol": 1.016, "RPBE": 0.877}, {"member": "Ti", "note": "In our r²SCAN single points the ω phase lies about 15 meV an atom below hcp, so an ω-like core would be favoured.", "r²SCAN": 0.379, "PBEsol": 0.339, "RPBE": 0.332}]}, {"quantity": "the work of separation, in J/m²", "methods_and_checks": [{"for": ["Co"], "about": "DFT at 0 K in the DFT code, on the lowest form that a search with potentials found, but for any that was set aside. The parted faces keep the boundary's repeat, with no larger reconstruction, and may keep part of the boundary. This sort missed its lab check, of clean boundaries in metals. The median of three of our higher-energy boundaries stood for a polycrystal. The energies were measured hot, and ours are at 0 K. Works of separation are unchecked."}, {"for": ["Hf", "Os", "Re", "Ru", "Ti"], "about": "DFT at 0 K in the DFT code, on the lowest form that a search with potentials found, but for any that was set aside. r²SCAN relaxed it, and PBEsol and RPBE are single points, scaled to their own bulk volumes. The parted faces keep the boundary's repeat, with no larger reconstruction, and may keep part of the boundary. This sort missed its lab check, of clean boundaries in metals. The median of three of our higher-energy boundaries stood for a polycrystal. The energies were measured hot, and ours are at 0 K. Works of separation are unchecked."}], "members": [{"member": "Co"}, {"member": "Hf", "r²SCAN": 3.71, "PBEsol": 3.78, "RPBE": 3.19}, {"member": "Os", "r²SCAN": 6.47, "PBEsol": 6.87, "RPBE": 5.59}, {"member": "Re", "r²SCAN": 6.41, "PBEsol": 6.8, "RPBE": 5.63}, {"member": "Ru", "r²SCAN": 5.69, "PBEsol": 6.12, "RPBE": 4.8}, {"member": "Ti", "note": "In our r²SCAN single points the ω phase lies about 15 meV an atom below hcp, so an ω-like core would be favoured.", "r²SCAN": 3.67, "PBEsol": 4.1, "RPBE": 3.34}]}, {"quantity": "the excess volume, in Å³/Å²", "methods_and_checks": [{"for": ["Co"], "about": "DFT at 0 K in the DFT code, on the lowest form that a search with potentials found, but for any that was set aside. The parted faces keep the boundary's repeat, with no larger reconstruction, and may keep part of the boundary. This sort missed its lab check, of clean boundaries in metals. The median of three of our higher-energy boundaries stood for a polycrystal. The energies were measured hot, and ours are at 0 K. Works of separation are unchecked."}, {"for": ["Hf", "Os", "Re", "Ru", "Ti"], "about": "DFT at 0 K in the DFT code, on the lowest form that a search with potentials found, but for any that was set aside. r²SCAN relaxed it, and PBEsol and RPBE are single points, scaled to their own bulk volumes. The parted faces keep the boundary's repeat, with no larger reconstruction, and may keep part of the boundary. This sort missed its lab check, of clean boundaries in metals. The median of three of our higher-energy boundaries stood for a polycrystal. The energies were measured hot, and ours are at 0 K. Works of separation are unchecked."}], "members": [{"member": "Co"}, {"member": "Hf", "r²SCAN": -0.02}, {"member": "Os", "r²SCAN": 0.09}, {"member": "Re", "r²SCAN": -0.01}, {"member": "Ru", "r²SCAN": 0.08}, {"member": "Ti", "note": "In our r²SCAN single points the ω phase lies about 15 meV an atom below hcp, so an ω-like core would be favoured.", "r²SCAN": -0.05}]}]}